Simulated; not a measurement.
{"formula": "HgSnSe", "space_group": "Cmcm", "property": "Bader charges", "method": {"name": "r²SCAN+rVV10, with Bader's analysis of the density", "program": "our DFT code", "known_error": "In our tests on over 100 crystals, our DFT code's and VASP's mean charges of an element differed by 0.01 e in the median, and by about 0.3 e at most, in perchlorates, where our DFT code's match a calculation with all the electrons."}, "notes": ["A Bader charge is not an oxidation state: in a salt it's usually smaller, and in an alloy it also counts how the atoms share the space.", "Our own script averages the atoms' charges, and gives any maximum of the density on a bond between two like atoms of a non-metal or metalloid to those atoms.", "Electrons between the atoms, as in an electride, count as an atom's unless the density has a maximum there.", "The values leave out spin–orbit coupling."], "structure": {"cell": {"a": 4.089, "b": 13.084, "c": 6.114}, "sites": [["Hg", "4a", 0, 0, 0], ["Sn", "4c", 0, 0.3337, 0.25], ["Se", "4c", 0, 0.6942, 0.25]], "relaxed_in": "r²SCAN+rVV10", "starting_structure": "a calculated one from the Alexandria database"}, "values": {"mean_charges_e": {"Hg": -0.04, "Sn": 0.87, "Se": -0.83}, "mean_basin_volumes_Å3": {"Hg": 28.9, "Sn": 23.1, "Se": 29.7}}, "ground_state": {"method": "r²SCAN+rVV10", "program": "our DFT code", "energy_above_hull_meV_per_atom": 67, "magnetic_order": "none"}, "notes_on_the_results": {"notes": ["The remaining notes are on the crystal's structure and ground state.", "Another structure of this formula, one from Alexandria in space group Cmme, lies 24 meV per atom below the crystal."]}, "run_times": {"this_property": ["Our DFT code, r²SCAN+rVV10 single point with Bader charges (6 atoms, 560 k-points): 27 s on 4 vCPUs (AMD EPYC)."]}}